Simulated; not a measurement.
{"material": "amorphous Pr₀.₇Ta₀.₃O₁.₈ on GaN", "family": "amorphous insulators on GaN and silicon carbide", "design": {"channel": "GaN", "host": "Pr", "guest": "Ta", "share": 0.3, "nitrogen": 0}, "what": "one cell of amorphous Pr₀.₇Ta₀.₃O₁.₈", "formula": "Pr24Ta10O61", "method": "Quenched from the melt with the learned potential PET-MAD, which also gave the vibrations, and relaxed with its cell in r²SCAN (our DFT code). The gap with vibrations is from one snapshot, so its difference from the gap at rest is noisy. A gap is at Γ. It passes over one filled level for every 20 anions, and up to as many empty ones that are spread over fewer than ten atoms. The optical permittivity is from r²SCAN in VASP.", "check_against_measurements": {"summary": "Barriers for holes were compared with 18 photoemission values from three groups, mostly of simple oxides on GaN. A change of insulator within one group's values was 0.63 eV off, against 1.03 eV for predicting no change, but among the metal oxides alone it was hardly better than predicting no change. Barriers for electrons failed the same check (1.6 eV off, no better than no change), and oxynitrides, the interface's own dipole and the other properties are unchecked.", "properties": {"barrier for holes": {"bar": "missed, with an error in a change of 0.63 eV, where 0.5 was allowed and predicting no change gives 1.03", "least_change_taken_as_resolved": "0.65 eV"}}, "failed": {"barrier for electrons": "an error in a change of 1.63 eV, against a bar of 0.50 and 1.60 for predicting no change"}}, "known_limit": "Against 12 measured cases on GaN and SiC, ten of this method's conduction edges were within about 0.8 eV, as often high as low. MgO's was about 3 eV too low, and that of an oxide of Al and Ti 1.5 eV too high. So a change in the barrier for electrons between insulators was no better than predicting none. Where our DFT code holds a lanthanide's 4f shell in the core, it uses pslibrary's PAW files with an added f projector. That projector was set by agreement with VASP, so a repeat in VASP isn't wholly independent.", "caveats": ["The learned potential treated Pr as La. DFT has Pr with its 4f shell in the core, so the edges leave out any 4f levels.", "By our own rule, a cell is partly crystallised if its cations' strongest Bragg peak is over half a perfect crystal's. Glassy ones have 0.15 to 0.4 of it, and some lie between.", "The hybrid's gaps of these glasses can miss those of real films by about 2 eV either way. Silica's is 9.9 eV against a measured 8.9 (Afanas'ev and Stesmans, 2000), and MgO's barriers on GaN are 2.3 eV for holes and 0.1 for electrons, against a measured 1.2 and 2.8 (Supardan and colleagues, 2019)."], "quench_ps": 13.8, "partly_crystallised": false, "density_g_cm3": 6.778, "optical_permittivity_zz": 3.93, "gap_ev": {"r2scan": 4.008, "hse06": 5.034, "dielectric_dependent_pbe0": 5.83, "dielectric_dependent_pbe0_with_vibrations": 5.521}, "cations": {"Pr": {"anions_around": 6.875, "median_bond_angstrom": 2.465}, "Ta": {"anions_around": 5.5, "median_bond_angstrom": 1.945}}, "largest_force_left_ev_angstrom": 0.022, "structure_from_learned_potential": {"lattice_angstrom": [[11.586, 0.0, 0.0], [0.0, 11.586, 0.0], [0.0, 0.0, 11.586]], "sites_fractional": [["Pr", 0.6193, 0.3142, 0.328], ["O", 0.4728, 0.5059, 0.5084], ["Pr", 0.5748, 0.2926, 0.8707], ["Pr", 0.608, 0.5999, 0.8885], ["O", 0.553, 0.4751, 0.7232], ["Pr", 0.0971, 0.894, 0.8347], ["Pr", 0.0562, 0.95, 0.1747], ["O", 0.5875, 0.101, 0.9581], ["O", 0.4524, 0.2717, 0.683], ["O", 0.5513, 0.2784, 0.116], ["O", 0.8782, 0.8841, 0.8528], ["O", 0.6994, 0.1337, 0.2643], ["O", 0.494, 0.196, 0.4536], ["Pr", 0.1497, 0.6353, 0.6524], ["O", 0.9718, 0.2372, 0.5341], ["Pr", 0.6759, 0.5528, 0.5663], ["O", 0.7139, 0.4799, 0.3828], ["Pr", 0.901, 0.463, 0.8474], ["O", 0.2375, 0.0103, 0.1804], ["O", 0.9186, 0.5389, 0.0498], ["O", 0.8182, 0.3975, 0.6466], ["Ta", 0.6226, 0.0833, 0.1178], ["O", 0.8617, 0.0641, 0.6545], ["Ta", 0.3823, 0.8032, 0.8869], ["Pr", 0.7707, 0.5974, 0.2233], ["O", 0.4646, 0.443, 0.2531], ["O", 0.4125, 0.6638, 0.9789], ["Ta", 0.2765, 0.7982, 0.4133], ["O", 0.2467, 0.1831, 0.8834], ["O", 0.4883, 0.0429, 0.6662], ["O", 0.1774, 0.6534, 0.4327], ["Ta", 0.8707, 0.1768, 0.2084], ["O", 0.7953, 0.138, 0.0661], ["O", 0.023, 0.0849, 0.9303], ["Pr", 0.2978, 0.5067, 0.3559], ["O", 0.6712, 0.9318, 0.13], ["O", 0.0753, 0.3486, 0.9399], ["O", 0.4157, 0.4064, 0.9615], ["O", 0.017, 0.2028, 0.1519], ["Pr", 0.2993, 0.1147, 0.6941], ["O", 0.7035, 0.4223, 0.9126], ["O", 0.877, 0.6228, 0.5335], ["Pr", 0.0441, 0.4116, 0.1558], ["O", 0.3206, 0.2376, 0.1624], ["O", 0.6504, 0.7418, 0.3063], ["Pr", 0.5045, 0.8544, 0.5896], ["O", 0.6834, 0.1876, 0.7191], ["O", 0.0746, 0.4546, 0.5755], ["Ta", 0.1436, 0.3111, 0.5309], ["O", 0.0677, 0.5761, 0.8243], ["O", 0.7221, 0.2346, 0.5066], ["O", 0.244, 0.7291, 0.8334], ["Pr", 0.8412, 0.7892, 0.6675], ["O", 0.3597, 0.7093, 0.305], ["O", 0.1197, 0.3591, 0.3699], ["O", 0.6588, 0.7425, 0.5963], ["O", 0.1093, 0.0564, 0.7168], ["Pr", 0.0218, 0.0161, 0.5348], ["O", 0.2983, 0.3697, 0.5226], ["Pr", 0.8198, 0.068, 0.8695], ["O", 0.6389, 0.0034, 0.5068], ["O", 0.3066, 0.9511, 0.8433], ["O", 0.8816, 0.8761, 0.4782], ["O", 0.5059, 0.7817, 0.789], ["Pr", 0.9869, 0.7242, 0.3944], ["Ta", 0.8364, 0.2311, 0.6359], ["O", 0.9186, 0.2444, 0.7895], ["Pr", 0.8797, 0.7372, 0.0024], ["Ta", 0.405, 0.3661, 0.1203], ["O", 0.1376, 0.8827, 0.3758], ["Pr", 0.7465, 0.9162, 0.3391], ["O", 0.0574, 0.8294, 0.0253], ["Pr", 0.3284, 0.1051, 0.3332], ["Pr", 0.9137, 0.4329, 0.4472], ["O", 0.8902, 0.789, 0.2234], ["O", 0.3158, 0.768, 0.5679], ["Pr", 0.342, 0.0675, 0.0247], ["O", 0.3818, 0.9271, 0.416], ["O", 0.8454, 0.3276, 0.2597], ["O", 0.4275, 0.8859, 0.0229], ["O", 0.0468, 0.8144, 0.649], ["O", 0.3091, 0.5074, 0.7289], ["O", 0.2575, 0.4658, 0.1387], ["Ta", 0.4175, 0.4283, 0.6407], ["O", 0.961, 0.5473, 0.2927], ["O", 0.9172, 0.0528, 0.3049], ["O", 0.1517, 0.2756, 0.6994], ["Pr", 0.2398, 0.537, 0.9254], ["Ta", 0.5875, 0.138, 0.5748], ["Pr", 0.5161, 0.7706, 0.1632], ["O", 0.6706, 0.6741, 0.0641], ["O", 0.4801, 0.0591, 0.1897], ["O", 0.7944, 0.6457, 0.8231], ["O", 0.1983, 0.147, 0.4976], ["Ta", 0.0882, 0.2132, 0.8494]]}, "structure_after_r2scan": {"lattice_angstrom": [[11.729, 0.355, 0.0], [0.355, 11.665, -0.143], [0.0, -0.143, 11.055]], "sites_fractional": [["Pr", 0.6176, 0.3293, 0.3428], ["O", 0.476, 0.4794, 0.5142], ["Pr", 0.5835, 0.3043, 0.8826], ["Pr", 0.6107, 0.6131, 0.9054], ["O", 0.5336, 0.4695, 0.7483], ["Pr", 0.0996, 0.8946, 0.8335], ["Pr", 0.0762, 0.9932, 0.1561], ["O", 0.5711, 0.1069, 0.9494], ["O", 0.4507, 0.2601, 0.6943], ["O", 0.5535, 0.2757, 0.1173], ["O", 0.8891, 0.8801, 0.8494], ["O", 0.7038, 0.1471, 0.2666], ["O", 0.5007, 0.1957, 0.4462], ["Pr", 0.1228, 0.6328, 0.6574], ["O", 0.9688, 0.2388, 0.5325], ["Pr", 0.6598, 0.5448, 0.5968], ["O", 0.7145, 0.4953, 0.4027], ["Pr", 0.8959, 0.4623, 0.8543], ["O", 0.2635, 0.004, 0.1673], ["O", 0.9037, 0.5319, 0.06], ["O", 0.8121, 0.4033, 0.6523], ["Ta", 0.6325, 0.098, 0.1088], ["O", 0.8637, 0.0674, 0.6509], ["Ta", 0.3819, 0.7882, 0.8609], ["Pr", 0.7721, 0.5852, 0.2177], ["O", 0.4553, 0.4372, 0.259], ["O", 0.3991, 0.6556, 0.9661], ["Ta", 0.2707, 0.7959, 0.4116], ["O", 0.2386, 0.1672, 0.8982], ["O", 0.4815, 0.0318, 0.6421], ["O", 0.179, 0.657, 0.4451], ["Ta", 0.8628, 0.1918, 0.2057], ["O", 0.7843, 0.1877, 0.0528], ["O", 0.021, 0.0781, 0.9444], ["Pr", 0.2893, 0.5008, 0.3627], ["O", 0.7355, 0.9716, 0.0872], ["O", 0.0687, 0.3485, 0.9406], ["O", 0.4033, 0.3936, 0.9586], ["O", 0.0127, 0.2066, 0.1519], ["Pr", 0.2977, 0.1035, 0.6954], ["O", 0.7067, 0.4372, 0.9262], ["O", 0.9306, 0.6338, 0.5505], ["Pr", 0.0456, 0.4038, 0.1581], ["O", 0.3313, 0.2243, 0.1638], ["O", 0.6085, 0.8069, 0.3415], ["Pr", 0.5245, 0.8494, 0.5393], ["O", 0.6826, 0.1825, 0.7288], ["O", 0.0752, 0.4432, 0.5946], ["Ta", 0.145, 0.3023, 0.5319], ["O", 0.0451, 0.6061, 0.8567], ["O", 0.7125, 0.2426, 0.515], ["O", 0.2352, 0.7275, 0.8213], ["Pr", 0.8442, 0.7912, 0.6589], ["O", 0.3498, 0.6887, 0.302], ["O", 0.1159, 0.3557, 0.3689], ["O", 0.6752, 0.7311, 0.5847], ["O", 0.1029, 0.0616, 0.7218], ["Pr", 0.0228, 0.0115, 0.5282], ["O", 0.2954, 0.3579, 0.5231], ["Pr", 0.8238, 0.0651, 0.8748], ["O", 0.6569, 0.0064, 0.5067], ["O", 0.3062, 0.9427, 0.8323], ["O", 0.8824, 0.8783, 0.4662], ["O", 0.4988, 0.7483, 0.7552], ["Pr", 0.9928, 0.7303, 0.3762], ["Ta", 0.8352, 0.2315, 0.6359], ["O", 0.9128, 0.2436, 0.7978], ["Pr", 0.908, 0.7329, 0.9976], ["Ta", 0.3976, 0.357, 0.123], ["O", 0.1329, 0.8845, 0.3664], ["Pr", 0.7529, 0.9281, 0.319], ["O", 0.0656, 0.8337, 0.0389], ["Pr", 0.3492, 0.0987, 0.3322], ["Pr", 0.9181, 0.4461, 0.4605], ["O", 0.8581, 0.7622, 0.2167], ["O", 0.3235, 0.7971, 0.5678], ["Pr", 0.3724, 0.0538, 0.0091], ["O", 0.3824, 0.9065, 0.3731], ["O", 0.841, 0.3401, 0.2704], ["O", 0.4528, 0.867, 0.9938], ["O", 0.0506, 0.8285, 0.64], ["O", 0.2898, 0.501, 0.7271], ["O", 0.248, 0.4579, 0.1454], ["Ta", 0.4105, 0.4156, 0.6516], ["O", 0.9692, 0.5474, 0.2973], ["O", 0.9207, 0.0582, 0.2922], ["O", 0.1543, 0.265, 0.7055], ["Pr", 0.2402, 0.5471, 0.9312], ["Ta", 0.5866, 0.1353, 0.5802], ["Pr", 0.4849, 0.7882, 0.1875], ["O", 0.6311, 0.6682, 0.1002], ["O", 0.5102, 0.0322, 0.1864], ["O", 0.7881, 0.648, 0.8218], ["O", 0.2062, 0.1361, 0.4939], ["Ta", 0.0848, 0.2038, 0.8547]]}, "run_times": ["r²SCAN and HSE06 on the channel's crystal in our DFT code (4 atoms): 11 s on 16 vCPUs (Intel Xeon).", "melt, quench and vibrations of the glass with PET-MAD, 6 runs (95 atoms): 2,023 to 2,176 s each on 4 vCPUs (AMD EPYC).", "r²SCAN relaxation of the glass in our DFT code, 6 runs (95 atoms): 211 to 457 s each on 16 vCPUs (Intel Xeon).", "levels of the glass in our DFT code, once with HSE06 and twice with dielectric-dependent PBE0, 6 runs (95 atoms): 240 to 368 s each on 16 vCPUs (AMD EPYC, Intel Xeon).", "melt and quench of the insulator on the channel with PET-MAD, 10 runs (278 atoms): 973 to 2,701 s each on 16 vCPUs (AMD EPYC).", "r²SCAN relaxation of the stack in our DFT code, 10 runs (368 atoms): 512 to 1,136 s each on 16 vCPUs (Intel Xeon)."]}